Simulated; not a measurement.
{"formula": "TiNi15Si4", "space_group": "P4/mmm", "property": "optical response and colour of a metal", "method": {"name": "r²SCAN", "program": "dft", "known_error": "In our tests on 21 metals, its reflectance near 633 nm missed the measured one by 4 percentage points in the median, but by 19 to 28 in copper, TiN and AuAl₂, and in an earlier test by 38 in VN."}, "notes": ["The spectrum is that of independent particles, without local fields or spin–orbit coupling. The free electrons' damping isn't calculated, but taken as 0.1 eV. The transitions between bands are smeared by 0.1 eV, and their lifetimes, which would smooth peaks and dips, are left out.", "A reflectance is a flat surface's at normal incidence, and the colour is that of its mirror reflection in daylight. They and ε are means over polarisations. The film is free-standing and has that mean ε, and the sunlight is AM1.5G. The sphere is far smaller than the wavelength, and a value for a range is a mean over photon energy.", "The lowest plasmon is taken as the first energy at which ε₁ rises through zero with an ε₂ under 2, or under 5 if that zero is sharp. The strongest peak of energy loss can lie far higher. Over 8 eV ε₁ often grazes zero, so the plasmon can be many eV wide, and another zero could have counted. Its energy hasn't been tested against measurement."], "values": {"unscreened_plasma_energy_of_free_electrons_eV": 1.82, "least_unscreened_plasma_energy_over_polarisations_eV": 1.39, "polarisation_of_plasmon_and_onset": "across c", "lowest_plasmon_eV": 19.46, "interband_onset_eV": null, "reflectance_percent": {"450 nm": 60, "550 nm": 65, "633 nm": 68, "650 nm": 68}, "permittivity_at_633_nm": {"ε1": -11, "ε2": 33}, "interband_ε2": {"0.5 eV": 30, "0.75 eV": 52, "1 eV": 53, "1.25 eV": 63, "1.5 eV": 57, "2 eV": 32, "3 eV": 13, "5 eV": 8.3}, "plasmonic_quality_−ε1/ε2_at_633_nm": 0.33, "colour_CIELAB": {"L*": 85, "a*": 0, "b*": 5, "C*": 5}, "sunlight_absorbed_by_an_opaque_piece_percent": 35, "daylight_through_a_10_nm_film_percent": 17, "width_of_hyperbolic_range_eV": 0.0, "absorption_of_a_small_sphere_in_water_um2_per_um3": {"400 to 700 nm": 14, "700 to 1350 nm": 2.4}, "mean_interband_ε2_from_800_to_2500_nm": 54}, "structure": {"cell": {"a": 3.492, "c": 17.375}, "sites": [["Ti", "1a", 0, 0, 0], ["Ni", "1c", 0.5, 0.5, 0], ["Ni", "2e", 0, 0.5, 0.5], ["Ni", "2h", 0.5, 0.5, 0.2038], ["Ni", "2h", 0.5, 0.5, 0.401], ["Ni", "4i", 0, 0.5, 0.105], ["Ni", "4i", 0, 0.5, 0.3021], ["Si", "2g", 0, 0, 0.2033], ["Si", "2g", 0, 0, 0.4013]], "relaxed_in": "r²SCAN", "starting_structure": "a guess, made by putting other elements into another crystal's structure, and relaxing or resizing it with learned potentials"}, "ground_state": {"method": "r²SCAN", "program": "dft", "energy_above_hull_meV_per_atom": 5, "magnetic_order": "none"}, "notes_on_the_results": {"notes": ["The free electrons' plasma energy is 1.82 eV (2.0 across c and 1.4 along c). The plasmon is given for light polarised across c, where the crystal conducts best. That polarisation's ε₁ first rises through zero at 0.22 eV, but with an ε₂ of 57 that is too damped to count as a plasmon. The lowest zero that is sharp, or has little loss, is the plasmon at 19.46 eV.", "Up to 8 eV, the mean ε₂ of the transitions between bands has a local peak of 66 at 1.3 eV. For light polarised across c, the ε₂ of the transitions between bands is already over 1 at 0.3 eV, the lowest energy that is looked at, so no onset is given. A clear window, in which it stays under 1 just above the plasmon, is looked for only where the plasmon lies under 5 eV.", "The absorption of a small sphere of it in water has no strong, clear peak between 0.5 and 5 eV, but rises to 55 μm² per μm³ by 5 eV. The sphere's plasmon needs ε₁ near −3.5 and a small ε₂.", "From 4.28 eV to 4.58 eV, ε₁ is negative for one polarisation and positive for another, and that is the widest of several such stretches. But to count as hyperbolic it has to be larger in size than ε₂ in both, and no such range is 0.05 eV wide. Within that stretch it comes nearest at 4.48 eV, where ε is 0.44 + 8.8i across c and −0.53 + 8.5i along c."]}, "run_times": {"this_property": ["r²SCAN single point with independent-particle optics (20 atoms, 324 k-points, 162-point k-mesh for the optics, 304 bands, k·p interpolation between the k-points): 7.8 min on 4 vCPUs (Intel Xeon)."]}}